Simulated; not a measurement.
{"formula": "FrCoCl3", "space_group": "P6_3/mmc", "property": "Bader charges", "method": {"name": "r²SCAN+U+rVV10 (U = 2.3 eV on Co), with Bader's analysis of the density", "program": "our DFT code", "known_error": "In our tests on over 100 crystals, our DFT code's and VASP's mean charges of an element differed by 0.01 e in the median, and by about 0.3 e at most, in perchlorates, where our DFT code's match a calculation with all the electrons."}, "notes": ["A Bader charge is not an oxidation state: in a salt it's usually smaller, and in an alloy it also counts how the atoms share the space.", "Our own script averages the atoms' charges, and gives any maximum of the density on a bond between two like atoms of a non-metal or metalloid to those atoms.", "The values leave out spin–orbit coupling.", "The remaining notes are on the crystal's structure and ground state.", "Nearly all the compounds of Fr from which the hull is built are copies of like elements' compounds, so a missing competing phase is likelier than usual.", "In our tests on five chlorides and bromides, the gap in r²SCAN with a U was up to 1.5 eV too narrow.", "r²SCAN+U+rVV10 can choose the wrong magnetic order, or give one to a crystal that really has none."], "structure": {"cell": {"a": 7.268, "c": 5.97}, "sites": [["Fr", "2c", "1/3", "2/3", 0.25], ["Co", "2a", 0, 0, 0], ["Cl", "6h", 0.8448, 0.6896, 0.25]], "relaxed_in": "r²SCAN+U+rVV10 (U = 2.3 eV on Co)", "starting_structure": "a guess, made by putting other elements into another crystal's structure, with its cell estimated from like compounds, by learned potentials and a fit to DFT's volumes"}, "values": {"mean_charges_e": {"Fr": 0.89, "Co": 1.26, "Cl": -0.72}, "mean_basin_volumes_Å3": {"Fr": 39.9, "Co": 10.4, "Cl": 28.7}}, "ground_state": {"method": "r²SCAN+U+rVV10", "program": "our DFT code", "energy_above_hull_meV_per_atom": 0, "magnetic_order": "antiferromagnetic"}, "run_times": {"this_property": ["Our DFT code, r²SCAN+U+rVV10 single point with Bader charges (10 atoms, 175 k-points, spin-polarised): 12 s on 16 vCPUs (AMD EPYC)."]}}